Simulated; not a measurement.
{"formula": "RbScAu2Sb2", "space_group": "P-3m1", "property": "Bader charges", "method": {"name": "r²SCAN+rVV10, with Bader's analysis of the density", "program": "our DFT code", "known_error": "In our tests on over 100 crystals, our DFT code's and VASP's mean charges of an element differed by 0.01 e in the median, and by about 0.3 e at most, in perchlorates, where our DFT code's match a calculation with all the electrons."}, "notes": ["A Bader charge is not an oxidation state: in a salt it's usually smaller, and in an alloy it also counts how the atoms share the space.", "Our own script averages the atoms' charges, and gives any maximum of the density on a bond between two like atoms of a non-metal or metalloid to those atoms.", "Electrons between the atoms, as in an electride, count as an atom's unless the density has a maximum there.", "The values leave out spin–orbit coupling."], "structure": {"cell": {"a": 4.554, "c": 9.119}, "sites": [["Rb", "1a", 0, 0, 0], ["Sc", "1b", 0, 0, 0.5], ["Au", "2d", "1/3", "2/3", 0.3511], ["Sb", "2d", "1/3", "2/3", 0.7189]], "relaxed_in": "r²SCAN+rVV10", "starting_structure": "a calculated one from the Alexandria database"}, "values": {"mean_charges_e": {"Rb": 0.75, "Sc": 1.68, "Au": -0.98, "Sb": -0.23}, "mean_basin_volumes_Å3": {"Rb": 29.5, "Sc": 11.7, "Au": 27.9, "Sb": 33.4}}, "ground_state": {"method": "r²SCAN+rVV10", "program": "our DFT code", "energy_above_hull_meV_per_atom": 0, "magnetic_order": "none"}, "run_times": {"this_property": ["Our DFT code, r²SCAN+rVV10 single point with Bader charges (6 atoms, 576 k-points): 28 s on 4 vCPUs (Intel Xeon)."]}}